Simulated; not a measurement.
{"formula": "C16H16NO2Ru", "space_group": "P-1", "property": "relaxed structure and formation energy", "method": {"name": "r²SCAN+rVV10", "program": "dft", "known_error": "On molecular and organic crystals with hydrogen in our tests, none with a Hubbard U, it put 14 formation energies 0.1 eV per atom below their measured enthalpies, and made volumes 5% too small, on average. Its competing phases and elements may have used any of our builds. Put on one zero, their energies agreed within 0.13 meV per atom in nine of ten, but about one magnetic run in fifty ended in another state."}, "notes": ["The hull is built from a list of measured and predicted phases of these elements, in the same method. Most of those were relaxed by a learned potential and then loosely by DFT, which in a few left the potential's cell as it was.", "In our tests the cohesive energies of 22 transition metals missed by 0.4 eV per atom on average, and a compound carries its elements' errors in proportion.", "The formation energy leaves out zero-point energy, which matters with so much hydrogen.", "The cohesive energy is relative to free atoms, and not to free molecules.", "An organic compound can lie far above the hull and still keep, since its bonds change only over high barriers.", "The groups are judged by their atoms' distances, and leave out bonds to metals.", "A label such as H1 counts that element's sites, in the structure's order.", "The formation energy is relative to N₂ molecules, H₂ molecules, hcp Ru, graphite and O₂ molecules.", "Our list of phases has no other structure of this formula, so none was compared.", "In a crystal of molecules, the gap in r²SCAN+rVV10 was typically 35 to 45% narrower than by G₀W₀ in our tests."], "values": {"formation_energy_eV_per_atom": -0.132, "energy_above_hull_meV_per_atom": 169, "cohesive_energy_eV_per_atom": 5.07, "band_gap_eV": 2.64, "gap_is_direct": true, "least_direct_gap_eV": 2.64, "density_g_per_cm3": 1.77, "volume_Å3_per_atom": 9.27, "magnetic_order": "none", "covalent_groups_of_non_metals_per_formula_unit": {"C14H16N": 1, "CO": 2}, "dimensions_of_bonding": 0, "is_polar": false, "nearest_neighbours_Å": {"H–C": 1.08, "C–O": 1.16, "N–C": 1.34, "C–C": 1.39, "Ru–C": 1.84}, "neighbours": {"N": "2 C at 1.34 Å (118° apart)", "H1, H2, H3, H4, H5, H6, H7, H8, H9, H10, H11, H12, H13, H14, H15 and H16": "1 C at 1.08 to 1.09 Å", "Ru": "8 C at 1.84 to 2.32 Å", "C1 and C6": "3 H at 1.09 Å and 1 C at 1.53 Å", "C2": "1 O at 1.16 Å and 1 Ru at 1.84 Å (O–C–Ru 177°)", "C3, C9, C13 and C14": "1 H at 1.08 Å, 2 C at 1.42 to 1.45 Å (C–C–C 108 to 109°) and 1 Ru at 2.24 to 2.32 Å", "C4": "1 O at 1.18 Å and 2 Ru at 2.02 and 2.03 Å", "C5": "4 C (1 at 1.51, 2 at 1.53 and 1 at 1.56 Å)", "C7": "1 H at 1.09 Å, 1 N at 1.34 Å and 1 C at 1.39 Å (N–C–C 124°)", "C8": "3 C (1 at 1.42, 1 at 1.45 and 1 at 1.51 Å) and 1 Ru at 2.28 Å", "C10": "2 H at 1.09 Å (108° apart) and 2 C at 1.50 and 1.56 Å (C–C–C 117°)", "C11": "1 N at 1.34 Å and 2 C at 1.40 and 1.50 Å", "C12, C15 and C16": "1 H at 1.08 Å and 2 C at 1.39 to 1.40 Å (C–C–C 118 to 120°)", "O1 and O2": "1 C at 1.16 to 1.18 Å"}, "shortest_distances_of_other_pairs_Å": {"Ru–Ru": 2.73}, "lowest_mixture_of_other_formulas": [{"formula": "C", "share_of_atoms": 0.382}, {"formula": "CH4", "space_group": "I-43m", "share_of_atoms": 0.312, "formation_energy_eV_per_atom": -0.258, "structure_is_from": "the Materials Project"}, {"formula": "NH3·H2O", "space_group": "Pbca", "share_of_atoms": 0.194, "formation_energy_eV_per_atom": -0.675}, {"formula": "H2O", "space_group": "R-3", "share_of_atoms": 0.083, "formation_energy_eV_per_atom": -1.067, "structure_is_from": "the Materials Project"}, {"formula": "Ru", "share_of_atoms": 0.028}], "energy_above_that_mixture_meV_per_atom": 169}, "structure": {"cell": {"a": 7.604, "b": 8.421, "c": 11.966, "alpha": 104.91, "beta": 101.6, "gamma": 108.55}, "sites": [["N", "2i", 0.2121, 0.2925, 0.3702], ["H", "2i", 0.0032, 0.6166, 0.7259], ["H", "2i", 0.0529, 0.5842, 0.4464], ["H", "2i", 0.0621, 0.7978, 0.5199], ["H", "2i", 0.1421, 0.7579, 0.3896], ["H", "2i", 0.0699, 0.1223, 0.7114], ["H", "2i", 0.1251, 0.1904, 0.183], ["H", "2i", 0.1641, 0.0799, 0.5886], ["H", "2i", 0.2083, 0.8709, 0.9447], ["H", "2i", 0.3124, 0.539, 0.5742], ["H", "2i", 0.3273, 0.0108, 0.1706], ["H", "2i", 0.3261, 0.2092, 0.7364], ["H", "2i", 0.4713, 0.4666, 0.6571], ["H", "2i", 0.4934, 0.497, 0.8836], ["H", "2i", 0.4639, 0.9811, 0.6353], ["H", "2i", 0.4677, 0.7891, 0.4385], ["H", "2i", 0.513, 0.7979, 0.0423], ["Ru", "2i", 0.1268, 0.4892, 0.935], ["C", "2i", 0.0339, 0.7009, 0.4313], ["C", "2i", 0.1171, 0.2733, 0.9479], ["C", "2i", 0.1328, 0.6231, 0.7878], ["C", "2i", 0.1669, 0.5914, 0.1161], ["C", "2i", 0.171, 0.3464, 0.6502], ["C", "2i", 0.1843, 0.18, 0.674], ["C", "2i", 0.2159, 0.1905, 0.2656], ["C", "2i", 0.2216, 0.4979, 0.767], ["C", "2i", 0.2413, 0.7579, 0.904], ["C", "2i", 0.3282, 0.422, 0.5908], ["C", "2i", 0.3236, 0.2977, 0.4744], ["C", "2i", 0.3288, 0.0894, 0.2583], ["C", "2i", 0.3903, 0.5597, 0.8723], ["C", "2i", 0.4034, 0.7207, 0.9549], ["C", "2i", 0.4404, 0.1988, 0.4753], ["C", "2i", 0.4436, 0.0938, 0.366], ["O", "2i", 0.1198, 0.141, 0.9584], ["O", "2i", 0.3, 0.6625, 0.2068]], "relaxed_in": "r²SCAN+rVV10", "before_relaxation": {"source": "a measured one from the Crystallography Open Database", "space_group": "P-1", "cell": {"a": 7.786, "b": 8.564, "c": 12.065, "alpha": 104.07, "beta": 100.82, "gamma": 107.4}, "sites": [["N", "2i", 0.2109, 0.2884, 0.3759], ["H", "2i", 0.0226, 0.6065, 0.7326], ["H", "2i", 0.0408, 0.6114, 0.4398], ["H", "2i", 0.0439, 0.7981, 0.4954], ["H", "2i", 0.1093, 0.7534, 0.3803], ["H", "2i", 0.1208, 0.1441, 0.7255], ["H", "2i", 0.1382, 0.1768, 0.2036], ["H", "2i", 0.189, 0.0993, 0.6116], ["H", "2i", 0.1955, 0.8359, 0.9297], ["H", "2i", 0.2997, 0.5163, 0.572], ["H", "2i", 0.3343, 0.0272, 0.1949], ["H", "2i", 0.334, 0.2221, 0.7334], ["H", "2i", 0.448, 0.4637, 0.6454], ["H", "2i", 0.4662, 0.4985, 0.8837], ["H", "2i", 0.4688, 0.9559, 0.629], ["H", "2i", 0.4738, 0.7814, 0.4502], ["H", "2i", 0.4777, 0.7771, 0.0186], ["Ru", "2i", 0.125, 0.4884, 0.9345], ["C", "2i", 0.0227, 0.7099, 0.4224], ["C", "2i", 0.1181, 0.2766, 0.9519], ["C", "2i", 0.1298, 0.6121, 0.7852], ["C", "2i", 0.1605, 0.5893, 0.1133], ["C", "2i", 0.179, 0.3434, 0.655], ["C", "2i", 0.2084, 0.1878, 0.6841], ["C", "2i", 0.2183, 0.186, 0.2745], ["C", "2i", 0.2199, 0.4915, 0.7675], ["C", "2i", 0.2288, 0.7434, 0.8963], ["C", "2i", 0.3235, 0.4191, 0.5903], ["C", "2i", 0.3246, 0.2973, 0.4769], ["C", "2i", 0.3342, 0.0949, 0.2679], ["C", "2i", 0.3808, 0.5528, 0.8703], ["C", "2i", 0.3864, 0.7091, 0.9472], ["C", "2i", 0.4473, 0.2086, 0.4782], ["C", "2i", 0.4508, 0.1055, 0.372], ["O", "2i", 0.1227, 0.1496, 0.9642], ["O", "2i", 0.2855, 0.6561, 0.2001]]}}, "measured": ["Measured at an unlisted temperature: a = 7.786 Å, b = 8.564 Å, c = 12.065 Å, α = 104.07°, β = 100.82° and γ = 107.40° (Organometallics, 2006; COD 4060590). The relaxed volume is 6.6% smaller. In the measured cell, the relaxed fractional coordinates put every atom but H within 0.19 Å of its measured place, and every H within 0.37 Å. A measured place of H is often rough, above all where it was found with X-rays, which hardly see H and put it too near the atom that it is bonded to."], "notes_on_the_results": {"notes": ["DFT reaches this structure both by itself and after a learned potential has taken the relaxation's first steps. No distortion of lower symmetry was looked for, except any that an order of spins or orbitals brings, so the crystal may be unstable against one.", "Its volume ends 7% smaller than in the measured structure from which it began. The calculation leaves out thermal and zero-point expansion.", "The strongest bonds, judged by their lengths, form separate Ru₂C₃₂O₄N₂H₃₂ groups, and the shortest contact between those is H–H at 2.12 Å. Between atoms other than H it is O–O at 3.02 Å.", "No moments survive from a start with parallel spins.", "The band gap is direct, at the zone-boundary point k = (0.5, 0, 0). Here k is in the reciprocal axes of the conventional cell."]}, "run_times": {"relaxation_and_ground_state": ["The learned potential PET-MAD, first guess at the structure, which DFT may not use (72 atoms): 33 s on 4 vCPUs (Intel Xeon).", "r²SCAN+rVV10 single point, 2 runs (72 atoms, 18 k-points, spin-polarised): 34 to 43 s each on 16 vCPUs (Intel Xeon).", "r²SCAN+rVV10 relaxation, 3 runs (72 atoms): from 23 s (12 k-points, 14 steps) to 1.7 min (18 k-points, 13 steps) on 16 vCPUs, summing to 2.6 min.", "r²SCAN+rVV10 single point with band energies, 2 runs (72 atoms, 18 k-points): 29 s (bands at 56 k-points) and 1.9 min (bands at 95 k-points) on 16 vCPUs.", "Together these used 1.7 vCPU-hours."]}}